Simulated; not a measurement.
{"title": "The residual resistivity of TaN (WC type) with vacancies on sites of N, 11.8 for each 100 of all its sites, which is 24% of its N sites", "composition, at.%": {"Ta": 56.7, "N": 43.3}, "the perfect crystal": "TaN (WC type), P-6m2 (187)", "series": ["The residual resistivity of TaN (WC type) with vacancies on sites of N", "The residual resistivity of TaN (WC type) with defects, about 12 for each 100 of all the crystal's sites", "The residual resistivity of nitrides with vacancies on sites of N, about 12 for each 100 of all the crystal's sites"], "method": "The Kubo–Greenwood formula, summed by our own script on the levels and velocities of plane-wave PAW DFT in VASP 6.6.1, in r²SCAN, PBEsol and LDA, all on structures that PBEsol relaxed at 520 eV on 2×2×2 k-points. Each method has one self-consistent run on each cell, on 8 other inequivalent k-points, at 400 eV, with a Gaussian smearing of 0.1 eV and the PBE PAW datasets N and Ta. The runs have no spin, and no moments were tried. A periodic cell conducts perfectly by itself, so each one's conductivity, as a mean over directions, was summed with an added scattering rate η of 0.1 to 0.5 eV (a Lorentzian's half width), and fitted to 1/(ρ + aη) + cη. The result is the cells' mean ρ, and the extrapolation is our own. The atoms are at rest, so it leaves out phonons, as well as grain boundaries, surfaces, spin–orbit coupling and localisation beyond the cell.", "structures found by": "Three supercells of different shapes each had 102 Ta and 102 N sites. In each, 24 random N atoms were taken out. Each cell was shaken and relaxed on the learned potential PET-MAD, and PBEsol then relaxed its atoms and its cell. The disorder is frozen in, and wasn't annealed. We didn't calculate whether the crystal would hold so much, or would hold it in this form, so a real film may instead have other defects, clusters or a second phase.", "our tests": "We compared about 680 of our results with about 3 defects for each 100 sites, in PBEsol, with the dilute limit by another method and program, which they needn't match exactly. In hosts with ample carriers, about 530 defects with no spin gave a median of 0.99 times that limit, with four fifths between 0.78 and 1.22 times, and all between 0.3 and 2.5. Another 70 weak scatterers, whose limit is under 5 µΩ·cm, gave 0.8 to 2.3 times, and 34 that were run with spin 0.2 to 1.9. In semimetals and other hosts with few carriers, 46 gave 0.1 to 3.3 times. That leaves out the cases that we call unresolved and ten whose guests lay in another place, and no larger amount was compared. The functionals share these errors, so their spread is no bound on them.", "lab check": "This method narrowly passed its lab check on crystals. r²SCAN (or PBEsol, for three with moments) was off by a factor of 1.32 on average, where our limit for passing is 1.35, against the measured residual resistivities of 21 crystals with 2 to 26% of vacancies or solutes. It gave 0.6 to 1.3 times the measured value, but 3.5 times for one nitride whose perfect crystal is unstable. It put in the right order all ten pairs that differ only in amount, and whose measured values differ by over 20%. None had interstitials or exchanged atoms, and none was of NiAl, TiN, Ru, Mo, Rh or Ir.", "doubts": ["Some of these results are doubtful; see the notes after them."], "results": {"r²SCAN": {"the residual resistivity, in µΩ·cm": 550, "the same from each cell alone, µΩ·cm": [559, 532, 559], "the same from η of 0.2 to 0.6 eV, µΩ·cm": 524, "the same for the perfect crystal, which should give zero, µΩ·cm": 268.8, "states at the Fermi level, per eV and atom": 0.26}, "PBEsol": {"the residual resistivity, in µΩ·cm": 476, "the same from each cell alone, µΩ·cm": [480, 451, 497], "the same from η of 0.2 to 0.6 eV, µΩ·cm": 453, "the same for the perfect crystal, which should give zero, µΩ·cm": 179.2, "states at the Fermi level, per eV and atom": 0.29, "the perfect crystal's states there": 0.033}, "LDA": {"the residual resistivity, in µΩ·cm": 463, "the same from each cell alone, µΩ·cm": [464, 439, 487], "the same from η of 0.2 to 0.6 eV, µΩ·cm": 442, "the same for the perfect crystal, which should give zero, µΩ·cm": 178.3, "states at the Fermi level, per eV and atom": 0.29, "the perfect crystal's states there": 0.033}}, "the methods' range, as % of their mean": 18, "the resistivity over the number of defects for each 100 of all the sites, µΩ·cm": {"r²SCAN": 47, "PBEsol": 40, "LDA": 39}, "each element's rough share of the states at the Fermi level within the atoms' spheres, in r²SCAN, %": {"Ta": 93, "N": 7}, "the relaxed cells, in PBEsol": {"density, g/cm³": 15.1, "the perfect crystal's density, g/cm³": 15.2, "swelling over the perfect crystal with as many sites, % by volume (unsure by 0.5 points or more)": -0.9, "the largest principal strain of any cell against the perfect crystal, at equal volumes, % (unsure by up to 2 points)": 1.1, "rms move of the atoms from their sites, Å": 0.09, "shortest and typical distance from an atom of the first element to the nearest of the second, Å": {"N–N": [2.81, 2.86], "N–Ta": [2.12, 2.19], "Ta–Ta": [2.51, 2.85]}}, "the first cell": {"vectors, Å": [[8.695, -0.049, -8.519], [5.886, 10.146, 5.827], [7.342, -7.504, 8.572]], "atoms, Å": [["N", 1.48, 0.81, 1.42], ["N", 7.33, -4.16, 7.17], ["N", 5.85, -1.63, 4.3], ["N", 4.36, 0.84, -1.37], ["N", 4.41, 0.92, 4.32], ["N", 10.23, -4.16, 4.32], ["N", 2.94, 3.37, 1.49], ["N", 8.79, -1.63, 1.5], ["N", 8.79, -1.63, 7.2], ["N", 7.26, 0.82, -4.23], ["N", 7.28, 0.83, -1.37], ["N", 7.31, 0.89, 1.49], ["N", 7.38, 0.93, 4.35], ["N", 7.36, 0.91, 7.19], ["N", 5.9, 3.41, 1.49], ["N", 5.9, 3.43, 4.35], ["N", 13.12, -4.2, 1.49], ["N", 13.12, -4.17, 4.34], ["N", 5.8, 3.35, -1.36], ["N", 11.67, -1.7, -1.39], ["N", 11.68, -1.63, 1.47], ["N", 11.69, -1.62, 4.32], ["N", 11.7, -1.65, 7.19], ["N", 11.74, -1.6, 10.07], ["N", 10.19, 0.84, -4.24], ["N", 10.2, 0.81, -1.39], ["N", 10.21, 0.91, 1.46], ["N", 10.25, 0.92, 4.34], ["N", 10.27, 0.91, 7.2], ["N", 8.71, 3.32, -1.4], ["N", 8.82, 3.45, 4.34], ["N", 8.81, 3.43, 7.23], ["N", 7.32, 5.93, 1.41], ["N", 7.35, 5.93, 4.32], ["N", 7.34, 5.93, 7.24], ["N", 16.04, -4.19, 1.5], ["N", 14.61, -1.67, 1.5], ["N", 14.56, -1.67, 7.11], ["N", 13.14, 0.8, -1.37], ["N", 13.13, 0.94, 4.32], ["N", 13.16, 0.9, 7.19], ["N", 5.86, 8.46, 4.38], ["N", 11.7, 3.33, -1.29], ["N", 11.7, 3.44, 4.43], ["N", 11.73, 3.42, 7.27], ["N", 11.72, 3.45, 10.12], ["N", 10.24, 5.95, 7.25], ["N", 10.27, 5.97, 10.09], ["N", 8.77, 8.45, 4.35], ["N", 2.9, -1.7, 1.4], ["N", 17.54, -1.64, 1.55], ["N", 17.54, -1.64, 4.42], ["N", 16.14, 0.84, 1.53], ["N", 14.59, 3.36, -1.29], ["N", 14.66, 3.44, 4.46], ["N", 14.61, 3.44, 7.3], ["N", 14.62, 3.46, 10.14], ["N", 8.75, -6.64, 7.15], ["N", 13.11, 5.87, -1.21], ["N", 13.19, 5.97, 1.64], ["N", 7.28, -4.17, 4.3], ["N", 11.77, 8.48, 1.62], ["N", 5.85, -1.64, -1.38], ["N", 18.97, 0.9, 4.48], ["N", 11.68, 8.4, -1.23], ["N", 17.52, 3.38, 1.58], ["N", 17.53, 3.42, 4.48], ["N", 17.54, 3.41, 7.34], ["N", 16.07, 5.91, 1.58], ["N", 16.09, 5.95, 4.47], ["N", 10.22, -4.19, 1.49], ["N", 14.59, 8.4, -1.26], ["N", 8.73, -1.69, -4.24], ["N", 8.75, -1.67, -1.37], ["N", 20.43, 3.42, 4.47], ["N", 14.58, -6.72, 1.49], ["N", 13.1, -4.2, -1.37], ["N", 11.64, -1.7, -4.27], ["Ta", 14.57, 10.08, -2.69], ["Ta", 5.85, -4.99, 5.72], ["Ta", 4.42, -2.48, 2.8], ["Ta", 10.22, -7.45, 5.72], ["Ta", 2.89, -0.05, -0.04], ["Ta", 2.98, 0.02, 2.83], ["Ta", 8.77, -5.02, 2.9], ["Ta", 8.74, -4.98, 5.72], ["Ta", 8.82, -4.99, 8.59], ["Ta", 7.25, -2.49, 0.12], ["Ta", 7.35, -2.45, 2.93], ["Ta", 7.29, -2.47, 5.75], ["Ta", 11.66, 10.07, 0.18], ["Ta", 5.82, 0.0, -2.78], ["Ta", 5.81, -0.01, 0.09], ["Ta", 5.91, 0.07, 2.93], ["Ta", 5.89, 0.06, 5.73], ["Ta", 4.39, 2.49, 0.11], ["Ta", 4.43, 2.6, 2.92], ["Ta", 11.63, 5.0, -5.53], ["Ta", 11.66, -5.04, 0.07], ["Ta", 11.67, -5.04, 2.93], ["Ta", 11.66, -4.97, 5.81], ["Ta", 10.19, -2.53, -2.81], ["Ta", 10.19, -2.51, 0.06], ["Ta", 10.25, -2.48, 2.9], ["Ta", 10.22, -2.46, 5.75], ["Ta", 10.28, -2.45, 8.64], ["Ta", 8.72, -0.03, -5.66], ["Ta", 8.75, 0.01, -2.81], ["Ta", 8.74, 0.01, 0.06], ["Ta", 8.81, 0.09, 2.9], ["Ta", 8.8, 0.06, 5.78], ["Ta", 8.82, 0.04, 8.63], ["Ta", 7.25, 2.52, -2.8], ["Ta", 7.28, 2.52, 0.04], ["Ta", 7.37, 2.59, 2.92], ["Ta", 7.35, 2.6, 5.78], ["Ta", 13.18, -2.45, 8.61], ["Ta", 5.91, 5.09, 2.88], ["Ta", 5.85, 5.1, 5.8], ["Ta", 14.58, -5.03, 0.06], ["Ta", 14.57, -5.02, 2.92], ["Ta", 13.09, -2.54, -2.83], ["Ta", 13.14, -2.51, 0.06], ["Ta", 13.16, -2.48, 2.9], ["Ta", 13.13, -2.5, 5.76], ["Ta", 11.67, 0.0, -2.82], ["Ta", 11.65, -0.01, 0.03], ["Ta", 11.69, 0.08, 2.89], ["Ta", 11.71, 0.06, 5.77], ["Ta", 11.73, 0.05, 8.65], ["Ta", 11.74, 0.08, 11.54], ["Ta", 10.17, 2.46, -5.68], ["Ta", 10.21, 2.54, -2.8], ["Ta", 10.17, 2.52, 0.02], ["Ta", 10.32, 2.65, 2.9], ["Ta", 10.26, 2.59, 5.79], ["Ta", 10.29, 2.58, 8.68], ["Ta", 16.05, -2.48, 5.75], ["Ta", 8.79, 5.08, -0.05], ["Ta", 8.84, 5.14, 2.81], ["Ta", 8.8, 5.11, 5.77], ["Ta", 8.81, 5.11, 8.66], ["Ta", 7.35, 7.61, 2.84], ["Ta", 7.32, 7.6, 5.78], ["Ta", 16.07, -2.54, 0.1], ["Ta", 16.08, -2.47, 2.96], ["Ta", 14.62, -0.01, 0.08], ["Ta", 14.54, 0.13, 2.82], ["Ta", 14.61, 0.02, 5.65], ["Ta", 14.73, 0.03, 8.46], ["Ta", 13.13, 2.55, -2.73], ["Ta", 13.12, 2.42, 0.15], ["Ta", 13.17, 2.7, 2.96], ["Ta", 13.18, 2.58, 5.81], ["Ta", 13.19, 2.56, 8.71], ["Ta", 13.19, 2.63, 11.56], ["Ta", 11.55, 5.08, -2.55], ["Ta", 11.72, 4.92, 0.35], ["Ta", 11.7, 5.2, 3.12], ["Ta", 11.75, 5.12, 5.85], ["Ta", 11.73, 5.13, 8.68], ["Ta", 10.24, 7.51, 0.19], ["Ta", 10.27, 7.69, 2.94], ["Ta", 10.24, 7.59, 5.76], ["Ta", 17.53, 0.02, 3.03], ["Ta", 17.51, 0.05, 5.92], ["Ta", 16.07, 2.5, 0.14], ["Ta", 16.06, 2.54, 3.01], ["Ta", 16.07, 2.57, 5.91], ["Ta", 16.05, 2.51, 8.76], ["Ta", 14.58, 5.04, 0.18], ["Ta", 14.6, 5.12, 3.05], ["Ta", 14.62, 5.11, 5.88], ["Ta", 13.1, 7.57, -2.69], ["Ta", 13.14, 7.56, 0.19], ["Ta", 13.16, 7.65, 3.05], ["Ta", 18.97, 2.56, 3.05], ["Ta", 18.98, 2.57, 5.9], ["Ta", 17.51, 5.08, 3.02], ["Ta", 16.07, 7.58, 0.15]]}, "notes_on_the_results": {"doubts": ["The perfect crystal should give zero, but gives 270 µΩ·cm in r²SCAN, 180 µΩ·cm in PBEsol and 180 µΩ·cm in LDA, as the fit can take low transitions between a crystal's own bands for scattering. So the method may not resolve this value, which could be much too high.", "The perfect crystal has few or slow carriers, which so few k-points sample poorly, so with few or weak defects the value may be off severalfold."]}, "run_times": ["relaxations with the learned potential PET-MAD, and not DFT, 4 runs (180 to 204 atoms): 33 to 63 s each on 4 vCPUs (AMD EPYC, Intel Xeon).", "PBEsol relaxation, in VASP, 6 runs (180 to 204 atoms): 604 to 4,761 s each on 32 vCPUs (AMD EPYC, Intel Xeon).", "r²SCAN single point with optical matrix elements, in VASP, 6 runs (180 to 204 atoms): 840 to 2,621 s each on 32 vCPUs (AMD EPYC).", "PBEsol single point with optical matrix elements, in VASP, 6 runs (180 to 204 atoms): 705 to 1,326 s each on 32 vCPUs (AMD EPYC, Intel Xeon).", "LDA single point with optical matrix elements, in VASP, 6 runs (180 to 204 atoms): 591 to 1,104 s each on 32 vCPUs (AMD EPYC, Intel Xeon)."]}